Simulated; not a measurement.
{"formula": "BaYAgTeSe2", "space_group": "Cmcm", "property": "electric field gradients and quadrupole couplings", "method": {"name": "r²SCAN+rVV10", "program": "dft", "known_error": "In our tests on 74 crystals, 83 quadrupole couplings of various elements lay typically 10% from the measured ones, and within 25% four times in five, though small ones can be far off."}, "notes": ["The gradients are for atoms at rest. Vzz is the tensor's principal value of largest size. A coupling is the size of eQVzz/h, for the isotope's tabulated quadrupole moment Q (Stone, IAEA, INDC(NDS)-0833, 2021).", "Spin–orbit coupling is left out, which can move the gradients at and beside Te. In our tests it moved some heavy elements' by next to nothing, and Bi's in Bi₂Se₃ by over half.", "The remaining notes are on the crystal's structure and ground state.", "r²SCAN+rVV10 puts Cu's and Ag's filled d levels too high, so such a compound's gap is typically 0.6 to 1.1 eV too narrow, and can close.", "With spin–orbit coupling a gap in r²SCAN+rVV10 is usually too narrow, so it needn't be nearer the real one than the gap without."], "structure": {"cell": {"a": 4.293, "b": 14.589, "c": 11.178}, "sites": [["Ag", "4c", 0, 0.4723, 0.25], ["Ba", "4c", 0, 0.772, 0.25], ["Y", "4a", 0, 0, 0], ["Te", "4c", 0, 0.0909, 0.25], ["Se", "8f", 0, 0.3703, 0.0561]], "relaxed_in": "r²SCAN+rVV10", "starting_structure": "a calculated one from the Open Quantum Materials Database"}, "values": {"sites": {"Ag": {"Vzz_1e21_V_per_m2": 2.84, "asymmetry": 0.44}, "Ba": {"Vzz_1e21_V_per_m2": -2.89, "asymmetry": 0.77, "Vzz_axis": "along a", "isotope": "137Ba", "quadrupole_coupling_size_MHz": 16.5, "highest_NQR_line_MHz": 9.03}, "Y": {"Vzz_1e21_V_per_m2": 2.77, "asymmetry": 0.34}, "Te": {"Vzz_1e21_V_per_m2": -10.0, "asymmetry": 0.57}, "Se": {"Vzz_1e21_V_per_m2": 10.4, "asymmetry": 0.36}}}, "ground_state": {"method": "r²SCAN+rVV10", "program": "dft", "energy_above_hull_meV_per_atom": 68, "magnetic_order": "none"}, "run_times": {"this_property": ["r²SCAN+rVV10 single point with electric field gradients (12 atoms, 120 k-points): 30 s on 4 vCPUs (AMD EPYC)."]}}